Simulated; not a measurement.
{"formula": "BaLa3Ni2O8", "space_group": "Amm2", "property": "magnetic ground state among collinear orders", "method": {"name": "r²SCAN+U (U = 2.4 eV on Ni)", "program": "dft", "known_error": "On oxides and halides with a U in our tests, it told rightly whether a magnet has a net moment or is an antiferromagnet in 158 of 184, missed measured ordered moments by 0.3 μB on average, and gave an order to 10 of 11 that really have none. Its competing phases and elements may have used any of our builds. Put on one zero, their energies agreed within 0.13 meV per atom in nine of ten, but about one magnetic run in fifty ended in another state."}, "notes": ["The moments are spins alone, and a site's is that within a sphere whose radius is about 0.4 of its atom's shortest bond.", "A label such as Ni1 counts that element's sites, in the structure's order.", "In our tests on oxides of divalent Mn or Ni, the gap in r²SCAN with a U was mostly too narrow, by up to 1.8 eV."], "caution": "Some of these results are doubtful; see the notes after them.", "structure": {"cell": {"a": 5.473, "b": 5.439, "c": 12.837}, "sites": [["Ba", "2a", 0, 0, 0], ["La", "2a", 0, 0, 0.2805], ["La", "2b", 0.5, 0, 0.5072], ["La", "2b", 0.5, 0, 0.7838], ["Ni", "2a", 0, 0, 0.642], ["Ni", "2b", 0.5, 0, 0.1405], ["O", "2a", 0, 0, 0.4686], ["O", "2a", 0, 0, 0.8014], ["O", "2b", 0.5, 0, 0.3254], ["O", "2b", 0.5, 0, 0.9695], ["O", "8f", 0.2623, 0.2497, 0.6501]], "relaxed_in": "r²SCAN+U (U = 2.4 eV on Ni)", "starting_structure": "a calculated one from the Alexandria database"}, "values": {"magnetic_order": "ferromagnetic", "kind_of_order_is_decided_in_this_method": false, "net_moment_μB_per_formula_unit": 3.0, "magnetisation_T": 0.18, "site_moments_μB": {"Ni1": 1.54, "Ni2": 1.24, "O3": 0.06, "O4": 0.09}, "list_of_orders": [{"order": "spins opposed in none of the Ni1–Ni2 pairs at 3.86 Å and all at 6.96 Å", "energy_meV_per_magnetic_atom": -0.1}, {"order": "parallel spins", "energy_meV_per_magnetic_atom": 0}, {"order": "spins opposed in 1/4 of the Ni1–Ni2 pairs at 3.86 Å and 3/4 at 6.96 Å", "energy_meV_per_magnetic_atom": 20}, {"order": "spins opposed in half of the Ni1–Ni2 pairs at 3.86 Å and none at 6.96 Å", "energy_meV_per_magnetic_atom": 40}, {"order": "spins opposed in all of the Ni1–Ni2 pairs at 3.86 Å and none at 6.96 Å", "energy_meV_per_magnetic_atom": 123}]}, "ground_state": {"method": "r²SCAN+U", "program": "dft", "energy_above_hull_meV_per_atom": 15}, "notes_on_the_results": {"notes": ["By their coarse meshes of k-points, the list's energies can be several meV off.", "The magnetic order is undecided, since the lowest states are too close to rank with confidence. One of them has opposed spins and no net moment, and the values are for another. The pairs that O bridges at over 140° are Ni–O–Ni at 3.86 Å (173°).", "No state is clearly lower than this one, of those found from 11 collinear starts. The list's distances and energies, per Ni, are from rougher runs with fewer k-points, on the structure relaxed from parallel spins. With the full k-points, and relaxed only where that promised a gain, the best other state lies 0.2 meV per Ni lower. That is so slight that parallel spins are shown by convention. The list leaves out further states, from +40 up.", "The electrons with a U may settle in several states, and this is the lowest that a search found in this cell."]}}